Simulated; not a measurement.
{"material": "β-Al₀.₇₅Ga₁.₂₅O₃/β-Al₀.₇₅In₀.₂₅GaO₃ on β-Al₀.₇₅Ga₁.₂₅O₃(−201)", "family": "junctions of β-Ga₂O₃'s alloys", "design": {"substrate": "beta-Al0.75Ga1.25O3", "face": "-201", "first": "beta-Al0.75Ga1.25O3", "second": "beta-Al0.75In0.25GaO3"}, "junction": "β-Al₀.₇₅Ga₁.₂₅O₃/β-Al₀.₇₅In₀.₂₅GaO₃ on β-Al₀.₇₅Ga₁.₂₅O₃(−201)", "structure": "β-gallia", "substrate": "β-Al₀.₇₅Ga₁.₂₅O₃", "face": "(−201)", "method": {"program": "dft", "version": "0.2.0 for most permittivities and relaxations of superlattices", "settings": "PAW at 520 eV. Each layer is relaxed in r²SCAN as a strained bulk crystal. Its band edges are those of a dielectric-dependent hybrid, which is PBE0 with its share of exact exchange set once to the inverse of the layer's electronic permittivity in r²SCAN. r²SCAN adds the shifts from a finer k-mesh and from spin–orbit coupling. The potentials at the atoms of an r²SCAN superlattice line up the two layers, whose middles are held while the interfaces relax, and the barriers are the mean of its two interfaces'."}, "check_against_measurements": {"summary": "The barrier for electrons was compared with 10 measured junctions of β-(Al,Ga)₂O₃ on β-Ga₂O₃ (Bhuiyan et al., 2020, 2021 and 2023; Wakabayashi et al., 2018), each a valence offset from photoemission plus measured gaps, with up to 52% Al, which was rounded to eighths. Its mean error was 0.07 eV in a value and 0.12 eV in a change between two junctions, but nine of the ten come from one laboratory and are uncertain by 0.15 to 0.2 eV, and four are on (100), which isn't offered here since its calculated value depends by up to 0.2 eV on where the alloy's cell is cut. The barrier for holes, on which the type of alignment rests, failed its check, and the face's effect, alloys with In or more Al, other substrates and the gaps are unchecked.", "properties": {"barrier for electrons": {"bar": "met", "least_change_taken_as_resolved": "0.2 eV"}}, "failed": {"barrier for holes": "an error in a change of 0.133 eV, against a bar of 0.06 and 0.125 for predicting no change"}}, "warnings": "An alloy is one small ordered cell, the interfaces are undoped, and the atoms don't vibrate. Whether a layer could be grown, or would relax its strain, separate or take another structure, is untested.", "definitions": "The barrier for electrons is the second layer's conduction edge less the first's, and that for holes is the first's valence edge less the second's. Of the four methods, the last is the result, and the only one that the check against measurements speaks of. The substrate only sets the lattice in the plane. Strain is positive under tension, against a lattice that in an alloy is interpolated linearly between calculated ones.", "barriers_from_the_first_layer_into_the_second_eV": {"r²SCAN": {"electrons": -0.066, "holes": -0.198}, "HSE06": {"electrons": -0.086, "holes": -0.202}, "dielectric-dependent hybrid": {"electrons": -0.102, "holes": -0.225}, "that hybrid with spin–orbit coupling": {"electrons": -0.101, "holes": -0.225}}, "calculated_alignment": "straddling (type I)", "layers": [{"material": "β-Al₀.₇₅Ga₁.₂₅O₃", "is_an_ordered_model_of_an_alloy": true, "strains_along_the_cell_vectors_in_the_plane_percent": [0.0, 0.0], "principal_strains_in_the_plane_percent": [-0.0, 0.0], "strain_along_the_growth_percent": -0.1, "mean_bonds_A": {"Al–O": 1.936, "Ga–O": 1.988, "Ga–O in tetrahedra": 1.843}, "electronic_permittivity_r2scan": 3.45, "share_of_exact_exchange": 0.29, "orbitals_of_the_edges_r2scan": {"valence": {"O 2p": 0.985, "Ga 4p": 0.005}, "conduction": {"O 2s": 0.309, "O 2p": 0.052, "Al 3s": 0.131, "Ga 4s": 0.496, "Ga 4p": 0.011}}, "gap_eV": {"r²SCAN": 3.66, "HSE06": 4.795, "dielectric-dependent hybrid": 5.946, "that hybrid with spin–orbit coupling": 5.946}, "structure_before_relaxing_A": {"symbols": ["O", "O", "O", "O", "O", "O", "O", "O", "O", "O", "O", "O", "Al", "Al", "Al", "Ga", "Ga", "Ga", "Ga", "Ga"], "cell": [[14.530355, 0.0, 0.0], [0.0, 2.991, 0.0], [3.385299, 0.0, 4.632968]], "positions": [[3.248361, 0.0, 1.005354], [10.513539, 1.4955, 1.005354], [12.877612, 0.0, 1.019253], [5.612435, 1.4955, 1.019253], [8.104161, 0.0, 1.227737], [15.369338, 1.4955, 1.227737], [9.811494, 0.0, 3.405232], [2.546316, 1.4955, 3.405232], [5.038042, 0.0, 3.613715], [12.30322, 1.4955, 3.613715], [14.667293, 0.0, 3.627614], [7.402115, 1.4955, 3.627614], [4.960633, 0.0, 0.027798], [12.22581, 1.4955, 0.027798], [12.955022, 0.0, 4.60517], [5.689844, 1.4955, 4.60517], [14.525964, 0.0, 1.783693], [7.260786, 1.4955, 1.783693], [3.389691, 0.0, 2.849275], [10.654869, 1.4955, 2.849275]]}, "structure_after_relaxing_A": {"symbols": ["O", "O", "O", "O", "O", "O", "O", "O", "O", "O", "O", "O", "Al", "Al", "Al", "Ga", "Ga", "Ga", "Ga", "Ga"], "cell": [[14.530355, 0.0, 0.0], [0.0, 2.991, 0.0], [3.400521, 0.0, 4.628432]], "positions": [[3.30967, 0.0, 0.994753], [10.526318, 1.4955, 0.982603], [12.834397, -0.0, 0.978918], [5.634833, 1.4955, 0.960119], [8.169045, 0.0, 1.182758], [15.360986, 1.4955, 1.227506], [9.8053, -0.0, 3.434029], [2.484956, 1.4955, 3.448202], [5.045554, 0.0, 3.590169], [12.34493, 1.4955, 3.650314], [14.651813, -0.0, 3.663766], [7.463234, 1.4955, 3.630323], [4.983233, 0.0, 0.006579], [12.187072, 1.4955, 0.017286], [12.986384, 0.0, 4.624654], [5.713188, 1.4955, 4.613588], [14.468438, -0.0, 1.803399], [7.278857, 1.4955, 1.768512], [3.368653, -0.0, 2.856913], [10.691898, 1.4955, 2.849924]]}}, {"material": "β-Al₀.₇₅In₀.₂₅GaO₃", "is_an_ordered_model_of_an_alloy": true, "strains_along_the_cell_vectors_in_the_plane_percent": [-1.74, -1.51], "principal_strains_in_the_plane_percent": [-1.74, -1.51], "strain_along_the_growth_percent": 1.28, "mean_bonds_A": {"In–O": 2.122, "Al–O": 1.936, "Ga–O in tetrahedra": 1.84}, "electronic_permittivity_r2scan": 3.49, "share_of_exact_exchange": 0.287, "orbitals_of_the_edges_r2scan": {"valence": {"O 2p": 0.979, "Ga 4p": 0.006}, "conduction": {"O 2s": 0.294, "O 2p": 0.076, "In 5s": 0.152, "Al 3s": 0.117, "Ga 4s": 0.341, "Ga 4p": 0.012}}, "gap_eV": {"r²SCAN": 3.396, "HSE06": 4.507, "dielectric-dependent hybrid": 5.619, "that hybrid with spin–orbit coupling": 5.62}, "structure_before_relaxing_A": {"symbols": ["O", "O", "O", "O", "O", "O", "O", "O", "O", "O", "O", "O", "In", "Al", "Al", "Al", "Ga", "Ga", "Ga", "Ga"], "cell": [[14.530355, 0.0, 0.0], [0.0, 2.991, 0.0], [3.453556, 0.0, 4.718522]], "positions": [[3.263173, 0.0, 1.023919], [10.528351, 1.4955, 1.023919], [12.892629, 0.0, 1.038075], [5.627451, 1.4955, 1.038075], [8.122249, 0.0, 1.250408], [15.387426, 1.4955, 1.250408], [9.861663, 0.0, 3.468114], [2.596485, 1.4955, 3.468114], [5.091282, 0.0, 3.680447], [12.35646, 1.4955, 3.680447], [14.720738, 0.0, 3.694603], [7.45556, 1.4955, 3.694603], [4.961042, 0.0, 0.028311], [12.22622, 1.4955, 0.028311], [13.022869, 0.0, 4.690211], [5.757691, 1.4955, 4.690211], [14.552242, 0.0, 1.816631], [7.287065, 1.4955, 1.816631], [3.431669, 0.0, 2.901891], [10.696846, 1.4955, 2.901891]]}, "structure_after_relaxing_A": {"symbols": ["O", "O", "O", "O", "O", "O", "O", "O", "O", "O", "O", "O", "In", "Al", "Al", "Al", "Ga", "Ga", "Ga", "Ga"], "cell": [[14.530355, 0.0, 0.0], [0.0, 2.991, 0.0], [3.425531, 0.0, 4.731976]], "positions": [[3.078049, 0.0, 1.05672], [10.566482, 1.4955, 0.936336], [12.817425, 0.0, 1.00888], [5.673538, 1.4955, 1.254014], [8.237975, -0.0, 1.197707], [15.31719, 1.4955, 1.252742], [10.013749, -0.0, 3.362556], [2.492496, 1.4955, 3.525404], [4.954701, 0.0, 3.811663], [12.453226, 1.4955, 3.71898], [14.71117, -0.0, 3.721902], [7.278409, 1.4955, 3.678118], [4.991422, 0.0, 0.001592], [12.211831, 1.4955, -0.025444], [13.072397, -0.0, 4.702556], [5.596176, 1.4955, 4.749027], [14.461514, 0.0, 1.853693], [7.381698, 1.4955, 1.830429], [3.35695, 0.0, 2.910256], [10.892464, 1.4955, 2.772626]]}}], "superlattice": {"thicknesses_A": {"β-Al₀.₇₅Ga₁.₂₅O₃": 13.9, "β-Al₀.₇₅In₀.₂₅GaO₃": 14.2}, "atoms_held": [1, 4, 7, 10, 13, 16, 19, 22, 25, 28, 31, 34, 37, 40, 43, 46, 49, 52, 55, 58, 61, 64, 67, 70, 73, 76, 79, 82, 85, 88, 91, 94, 97, 100, 103, 106, 109, 112, 115, 118], "structure_before_relaxing_A": {"symbols": ["O", "O", "O", "O", "O", "O", "O", "O", "O", "O", "O", "O", "O", "O", "O", "O", "O", "O", "O", "O", "O", "O", "O", "O", "O", "O", "O", "O", "O", "O", "O", "O", "O", "O", "O", "O", "Al", "Al", "Al", "Al", "Al", "Al", "Al", "Al", "Al", "Ga", "Ga", "Ga", "Ga", "Ga", "Ga", "Ga", "Ga", "Ga", "Ga", "Ga", "Ga", "Ga", "Ga", "Ga", "O", "O", "O", "O", "O", "O", "O", "O", "O", "O", "O", "O", "O", "O", "O", "O", "O", "O", "O", "O", "O", "O", "O", "O", "O", "O", "O", "O", "O", "O", "O", "O", "O", "O", "O", "O", "In", "In", "In", "Al", "Al", "Al", "Al", "Al", "Al", "Al", "Al", "Al", "Ga", "Ga", "Ga", "Ga", "Ga", "Ga", "Ga", "Ga", "Ga", "Ga", "Ga", "Ga"], "cell": [[14.530355, 0.0, 0.0], [0.0, 2.991, 0.0], [5.947801, 0.0, 28.081224]], "positions": [[3.30967, 0.0, 0.994753], [6.710191, 0.0, 5.623185], [10.110712, 0.0, 10.251617], [10.526318, 1.4955, 0.982603], [13.926839, 1.4955, 5.611035], [2.797005, 1.4955, 10.239467], [12.834397, 0.0, 0.978918], [1.704563, 0.0, 5.60735], [5.105084, 0.0, 10.235782], [5.634833, 1.4955, 0.960119], [9.035354, 1.4955, 5.588551], [12.435875, 1.4955, 10.216983], [8.169045, 0.0, 1.182758], [11.569566, 0.0, 5.81119], [14.970087, 0.0, 10.439622], [0.830631, 1.4955, 1.227506], [4.231152, 1.4955, 5.855938], [7.631673, 1.4955, 10.48437], [9.8053, 0.0, 3.434029], [13.205821, 0.0, 8.062461], [16.606342, 0.0, 12.690893], [2.484956, 1.4955, 3.448202], [5.885477, 1.4955, 8.076634], [9.285998, 1.4955, 12.705066], [5.045554, 0.0, 3.590169], [8.446075, 0.0, 8.218601], [11.846596, 0.0, 12.847033], [12.34493, 1.4955, 3.650314], [15.745451, 1.4955, 8.278746], [4.615617, 1.4955, 12.907178], [14.651813, 0.0, 3.663766], [3.521979, 0.0, 8.292198], [6.9225, 0.0, 12.92063], [7.463234, 1.4955, 3.630323], [10.863755, 1.4955, 8.258755], [14.264276, 1.4955, 12.887187], [4.983233, 0.0, 0.006579], [8.383754, 0.0, 4.635011], [11.784275, 0.0, 9.263443], [12.187072, 1.4955, 0.017286], [1.057238, 1.4955, 4.645718], [4.457759, 1.4955, 9.27415], [12.986384, 0.0, 4.624654], [16.386905, 0.0, 9.253086], [5.257071, 0.0, 13.881518], [5.713188, 1.4955, 4.613588], [9.113709, 1.4955, 9.24202], [12.51423, 1.4955, 13.870452], [14.468438, 0.0, 1.803399], [3.338604, 0.0, 6.431831], [6.739125, 0.0, 11.060263], [7.278857, 1.4955, 1.768512], [10.679378, 1.4955, 6.396944], [14.079899, 1.4955, 11.025376], [3.368653, 0.0, 2.856913], [6.769174, 0.0, 7.485345], [10.169695, 0.0, 12.113777], [10.691898, 1.4955, 2.849924], [14.092419, 1.4955, 7.478356], [2.962585, 1.4955, 12.106788], [13.279612, 0.0, 14.942016], [16.705143, 0.0, 19.673992], [5.600319, 0.0, 24.405968], [6.23769, 1.4955, 14.821632], [9.663221, 1.4955, 19.553608], [13.088752, 1.4955, 24.285584], [8.488633, 0.0, 14.894176], [11.914164, 0.0, 19.626152], [15.339695, 0.0, 24.358128], [15.875101, 1.4955, 15.13931], [4.770277, 1.4955, 19.871286], [8.195808, 1.4955, 24.603262], [3.909183, 0.0, 15.083003], [7.334714, 0.0, 19.814979], [10.760245, 0.0, 24.546955], [10.988398, 1.4955, 15.138038], [14.413929, 1.4955, 19.870014], [17.83946, 1.4955, 24.60199], [5.684957, 0.0, 17.247852], [9.110488, 0.0, 21.979828], [12.536019, 0.0, 26.711804], [12.694059, 1.4955, 17.4107], [16.11959, 1.4955, 22.142676], [19.545121, 1.4955, 26.874652], [15.156264, 0.0, 17.696959], [18.581795, 0.0, 22.428935], [7.476971, 0.0, 27.160911], [8.124434, 1.4955, 17.604276], [11.549965, 1.4955, 22.336252], [14.975496, 1.4955, 27.068228], [10.382378, 0.0, 17.607198], [13.807909, 0.0, 22.339174], [17.23344, 0.0, 27.07115], [17.479972, 1.4955, 17.563414], [6.375148, 1.4955, 22.29539], [9.800679, 1.4955, 27.027366], [15.192985, 0.0, 13.886888], [4.088161, 0.0, 18.618864], [7.513692, 0.0, 23.35084], [7.883039, 1.4955, 13.859852], [11.30857, 1.4955, 18.591828], [14.734101, 1.4955, 23.323804], [8.743605, 0.0, 18.587852], [12.169136, 0.0, 23.319828], [15.594667, 0.0, 28.051804], [15.797739, 1.4955, 18.634323], [19.22327, 1.4955, 23.366299], [2.170645, 1.4955, 0.017051], [10.132722, 0.0, 15.738989], [13.558253, 0.0, 20.470965], [16.983784, 0.0, 25.202941], [17.583261, 1.4955, 15.715725], [6.478437, 1.4955, 20.447701], [9.903968, 1.4955, 25.179677], [13.558513, 0.0, 16.795552], [16.984044, 0.0, 21.527528], [5.87922, 0.0, 26.259504], [6.563672, 1.4955, 16.657922], [9.989203, 1.4955, 21.389898], [13.414734, 1.4955, 26.121874]]}, "structure_after_relaxing_A": {"symbols": ["O", "O", "O", "O", "O", "O", "O", "O", "O", "O", "O", "O", "O", "O", "O", "O", "O", "O", "O", "O", "O", "O", "O", "O", "O", "O", "O", "O", "O", "O", "O", "O", "O", "O", "O", "O", "Al", "Al", "Al", "Al", "Al", "Al", "Al", "Al", "Al", "Ga", "Ga", "Ga", "Ga", "Ga", "Ga", "Ga", "Ga", "Ga", "Ga", "Ga", "Ga", "Ga", "Ga", "Ga", "O", "O", "O", "O", "O", "O", "O", "O", "O", "O", "O", "O", "O", "O", "O", "O", "O", "O", "O", "O", "O", "O", "O", "O", "O", "O", "O", "O", "O", "O", "O", "O", "O", "O", "O", "O", "In", "In", "In", "Al", "Al", "Al", "Al", "Al", "Al", "Al", "Al", "Al", "Ga", "Ga", "Ga", "Ga", "Ga", "Ga", "Ga", "Ga", "Ga", "Ga", "Ga", "Ga"], "cell": [[14.530355, 0.0, 0.0], [0.0, 2.991, 0.0], [5.947801, 0.0, 28.081224]], "positions": [[3.257256, -0.0, 0.944829], [6.710191, 0.0, 5.623185], [10.097418, -0.0, 10.246765], [10.514643, 1.4955, 0.951786], [13.926839, 1.4955, 5.611035], [2.80793, 1.4955, 10.192396], [12.84142, -0.0, 0.955671], [1.704563, 0.0, 5.60735], [5.086386, -0.0, 10.255795], [5.624284, 1.4955, 0.936946], [9.035354, 1.4955, 5.588551], [12.405839, 1.4955, 10.196854], [8.155388, -0.0, 1.152117], [11.569566, 0.0, 5.81119], [14.977748, 0.0, 10.44975], [0.878452, 1.4955, 1.192944], [4.231152, 1.4955, 5.855938], [7.618853, 1.4955, 10.474175], [9.796182, -0.0, 3.41829], [13.205821, 0.0, 8.062461], [16.830834, 0.0, 12.597792], [2.487446, 1.4955, 3.442943], [5.885477, 1.4955, 8.076634], [9.274778, 1.4955, 12.700291], [5.027617, -0.0, 3.572544], [8.446075, 0.0, 8.218601], [11.767845, -0.0, 12.905834], [12.327566, 1.4955, 3.647402], [15.745451, 1.4955, 8.278746], [4.732087, 1.4955, 12.919848], [14.648713, -0.0, 3.642304], [3.521979, 0.0, 8.292198], [6.976714, 0.0, 12.920052], [7.454408, 1.4955, 3.619382], [10.863755, 1.4955, 8.258755], [14.08652, 1.4955, 12.815885], [4.957016, -0.0, -0.007921], [8.383754, 0.0, 4.635011], [11.766734, -0.0, 9.241441], [12.184062, 1.4955, -0.017023], [1.057238, 1.4955, 4.645718], [4.454017, 1.4955, 9.24187], [12.98163, -0.0, 4.602598], [16.386905, 0.0, 9.253086], [5.33219, 0.0, 13.905831], [5.701965, 1.4955, 4.591327], [9.113709, 1.4955, 9.24202], [12.393951, 1.4955, 13.941776], [14.497915, -0.0, 1.757631], [3.338604, 0.0, 6.431831], [6.737722, 0.0, 11.066598], [7.272627, 1.4955, 1.749463], [10.679378, 1.4955, 6.396944], [14.048001, 1.4955, 10.968845], [3.348825, -0.0, 2.811914], [6.769174, 0.0, 7.485345], [10.144813, -0.0, 12.104899], [10.682762, 1.4955, 2.821455], [14.092419, 1.4955, 7.478356], [3.155589, 1.4955, 12.012578], [13.319712, 0.0, 14.994621], [16.705143, 0.0, 19.673992], [5.613002, 0.0, 24.409898], [6.247942, 1.4955, 14.857611], [9.663221, 1.4955, 19.553608], [13.077792, 1.4955, 24.336784], [8.481403, 0.0, 14.917479], [11.914164, 0.0, 19.626152], [15.359816, 0.0, 24.336347], [15.874073, 1.4955, 15.150482], [4.770277, 1.4955, 19.871286], [8.23171, 1.4955, 24.622786], [3.921748, 0.0, 15.121073], [7.334714, 0.0, 19.814979], [10.757998, -0.0, 24.536727], [10.937538, 1.4955, 15.179224], [14.413929, 1.4955, 19.870014], [17.851964, 1.4955, 24.613701], [5.699667, 0.0, 17.273361], [9.110488, 0.0, 21.979828], [12.314515, -0.0, 26.81813], [12.694176, 1.4955, 17.420408], [16.11959, 1.4955, 22.142676], [19.551378, 1.4955, 26.879166], [15.174823, 0.0, 17.711645], [18.581795, 0.0, 22.428935], [7.549984, 0.0, 27.107044], [8.146881, 1.4955, 17.604068], [11.549965, 1.4955, 22.336252], [14.861505, 1.4955, 27.060796], [10.388116, 0.0, 17.631047], [13.807909, 0.0, 22.339174], [17.177854, -0.0, 27.075117], [17.482233, 1.4955, 17.57264], [6.375148, 1.4955, 22.29539], [9.961545, 1.4955, 27.089079], [15.19702, 0.0, 13.891452], [4.088161, 0.0, 18.618864], [7.528739, 0.0, 23.373114], [7.886801, 1.4955, 13.896412], [11.30857, 1.4955, 18.591828], [14.740297, 1.4955, 23.354738], [8.749593, 0.0, 18.611016], [12.169136, 0.0, 23.319828], [15.519174, -0.0, 28.034708], [15.810047, 1.4955, 18.655008], [19.22327, 1.4955, 23.366299], [2.28389, 1.4955, -0.056048], [10.099648, 0.0, 15.78956], [13.558253, 0.0, 20.470965], [16.983423, -0.0, 25.199364], [17.577297, 1.4955, 15.728975], [6.478437, 1.4955, 20.447701], [9.942202, 1.4955, 25.225351], [13.576629, 0.0, 16.842109], [16.984044, 0.0, 21.527528], [5.89691, 0.0, 26.268029], [6.571995, 1.4955, 16.690139], [9.989203, 1.4955, 21.389898], [13.224436, 1.4955, 26.220564]]}}, "run_times": ["r²SCAN relaxation of a strained layer in the DFT code, 2 runs (20 atoms): 33 to 56 s each on 16 vCPUs (AMD EPYC, Intel Xeon).", "r²SCAN bands and permittivity of a strained layer in the DFT code, 2 runs (20 atoms): 48 to 65 s each on 16 vCPUs (AMD EPYC).", "r²SCAN, HSE06, dielectric-dependent hybrid and spin–orbit levels of a strained layer in the DFT code, 2 runs (20 atoms): 73 to 89 s each on 16 vCPUs (AMD EPYC).", "r²SCAN relaxation of the superlattice (120 atoms): 171 s on 16 vCPUs (AMD EPYC)."]}